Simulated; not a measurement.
{"series": "Ions by the loss of NMe2 from SiCl(NMe2)ₙ, in the gas", "what_changes": "the number of NMe2 ligands, n", "about": "These values are gathered from the members' own records, and the series may have further members that aren't given here. A pair of members is compared in the methods that have both. The methods disagree on it if two put it in opposite orders, each by more than any stated margin, and it's otherwise too close to tell if one is within that margin. Signs are counted likewise. A percentage is null where the mean size is within the margin. Agreement between methods doesn't show that they're right.", "quantities": [{"quantity": "the threshold at 0 K of dissociative attachment, with the electron on what is lost, in eV", "methods_and_checks": ["A threshold is the least energy that an electron has to bring for the parts at rest, with no barrier or resonance calculated, and a negative one means that the step gives out energy. Single points in PySCF, in a triple-zeta basis with diffuse functions (quadruple zeta for CCSD(T)), on ωB97X-D3(BJ) structures, with a shared spin–orbit shift and, unless the value is vertical, zero-point energy. A member may never have been made. Each ion has the lowest form that any start reached. Other isomers weren't searched for, and may lie lower. Thresholds of attachment aren't checked against measurements."], "members": [{"member": "e⁻ + SiCl(NMe2) → SiCl + NMe2⁻", "ωB97M-V": 3.61, "PBE0-D3(BJ)": 3.5, "r²SCAN-D4": 3.41, "B2GP-PLYP-D3(BJ)": 3.59, "CCSD(T)": 3.58}, {"member": "e⁻ + SiCl(NMe2)2 → SiCl(NMe2) + NMe2⁻", "ωB97M-V": 1.32, "PBE0-D3(BJ)": 1.58, "r²SCAN-D4": 1.57, "B2GP-PLYP-D3(BJ)": 1.5, "CCSD(T)": 1.43}, {"member": "e⁻ + SiCl(NMe2)3 → SiCl(NMe2)2 + NMe2⁻", "ωB97M-V": 3.82, "PBE0-D3(BJ)": 3.58, "r²SCAN-D4": 3.4, "B2GP-PLYP-D3(BJ)": 3.73}], "agreement": {"margin": 0.05, "all methods": {"on_each_member's_sign": {"agree": 3, "disagree": 0}, "on_each_pair's_order": {"agree": 2, "disagree": 0, "too_close_to_tell": 1}}, "PBE0-D3(BJ) against ωB97M-V": {"on_each_member's_sign": {"agree": 3, "disagree": 0}, "on_each_pair's_order": {"agree": 3, "disagree": 0}, "mean_difference": -0.03, "mean_absolute_difference_as_percent_of_the_mean_size": 7.0, "mean_absolute_difference_in_changes_between_members_as_percent_of_their_mean_size": 20.0}, "r²SCAN-D4 against ωB97M-V": {"on_each_member's_sign": {"agree": 3, "disagree": 0}, "on_each_pair's_order": {"agree": 2, "disagree": 0, "too_close_to_tell": 1}, "mean_difference": -0.123, "mean_absolute_difference_as_percent_of_the_mean_size": 9.9, "mean_absolute_difference_in_changes_between_members_as_percent_of_their_mean_size": 26.8}, "B2GP-PLYP-D3(BJ) against ωB97M-V": {"on_each_member's_sign": {"agree": 3, "disagree": 0}, "on_each_pair's_order": {"agree": 3, "disagree": 0}, "mean_difference": 0.0233, "mean_absolute_difference_as_percent_of_the_mean_size": 3.3, "mean_absolute_difference_in_changes_between_members_as_percent_of_their_mean_size": 10.8}, "CCSD(T) against ωB97M-V": {"on_each_member's_sign": {"agree": 2, "disagree": 0}, "on_each_pair's_order": {"agree": 1, "disagree": 0}, "mean_difference": 0.04, "mean_absolute_difference_as_percent_of_the_mean_size": 2.8, "mean_absolute_difference_in_changes_between_members_as_percent_of_their_mean_size": 6.1}}}, {"quantity": "the threshold at 0 K of dissociative ionisation, in eV", "methods_and_checks": ["A threshold is the least energy that an electron has to bring for the parts at rest, with no barrier or resonance calculated, and a negative one means that the step gives out energy. Single points in PySCF, in a triple-zeta basis with diffuse functions (quadruple zeta for CCSD(T)), on ωB97X-D3(BJ) structures, with a shared spin–orbit shift and, unless the value is vertical, zero-point energy. A member may never have been made. Each ion has the lowest form that any start reached. Other isomers weren't searched for, and may lie lower. The check that follows covers only the members that are marked as within it. On 16 measured thresholds of dissociative ionisation (of halomethanes, three hydrides and three carbonyls), ωB97M-V is off by a mean of 0.25 eV (2.1%), which passes the limit of 3% that was set beforehand, as do its trends."], "members": [{"member": "e⁻ + SiCl(NMe2) → SiCl⁺ + NMe2 + 2 e⁻", "ωB97M-V": 11.2, "PBE0-D3(BJ)": 11.34, "r²SCAN-D4": 11.29, "B2GP-PLYP-D3(BJ)": 11.33, "CCSD(T)": 11.39}, {"member": "e⁻ + SiCl(NMe2)2 → SiCl(NMe2)⁺ + NMe2 + 2 e⁻", "ωB97M-V": 10.43, "PBE0-D3(BJ)": 10.42, "r²SCAN-D4": 10.28, "B2GP-PLYP-D3(BJ)": 10.43, "CCSD(T)": 10.55}, {"member": "e⁻ + SiCl(NMe2)3 → SiCl(NMe2)2⁺ + NMe2 + 2 e⁻", "ωB97M-V": 9.96, "PBE0-D3(BJ)": 9.84, "r²SCAN-D4": 9.7, "B2GP-PLYP-D3(BJ)": 9.9}], "agreement": {"margin": 0.05, "all methods": {"on_each_member's_sign": {"agree": 3, "disagree": 0}, "on_each_pair's_order": {"agree": 3, "disagree": 0}}, "PBE0-D3(BJ) against ωB97M-V": {"on_each_member's_sign": {"agree": 3, "disagree": 0}, "on_each_pair's_order": {"agree": 3, "disagree": 0}, "mean_difference": 0.00333, "mean_absolute_difference_as_percent_of_the_mean_size": 0.9, "mean_absolute_difference_in_changes_between_members_as_percent_of_their_mean_size": 21.0}, "r²SCAN-D4 against ωB97M-V": {"on_each_member's_sign": {"agree": 3, "disagree": 0}, "on_each_pair's_order": {"agree": 3, "disagree": 0}, "mean_difference": -0.107, "mean_absolute_difference_as_percent_of_the_mean_size": 1.6, "mean_absolute_difference_in_changes_between_members_as_percent_of_their_mean_size": 28.2}, "B2GP-PLYP-D3(BJ) against ωB97M-V": {"on_each_member's_sign": {"agree": 3, "disagree": 0}, "on_each_pair's_order": {"agree": 3, "disagree": 0}, "mean_difference": 0.0233, "mean_absolute_difference_as_percent_of_the_mean_size": 0.6, "mean_absolute_difference_in_changes_between_members_as_percent_of_their_mean_size": 15.3}, "CCSD(T) against ωB97M-V": {"on_each_member's_sign": {"agree": 2, "disagree": 0}, "on_each_pair's_order": {"agree": 1, "disagree": 0}, "mean_difference": 0.155, "mean_absolute_difference_as_percent_of_the_mean_size": 1.4, "mean_absolute_difference_in_changes_between_members_as_percent_of_their_mean_size": 9.1}}}, {"quantity": "the threshold at 0 K of dissociative attachment, with the electron on what remains, in eV", "methods_and_checks": ["A threshold is the least energy that an electron has to bring for the parts at rest, with no barrier or resonance calculated, and a negative one means that the step gives out energy. Single points in PySCF, in a triple-zeta basis with diffuse functions (quadruple zeta for CCSD(T)), on ωB97X-D3(BJ) structures, with a shared spin–orbit shift and, unless the value is vertical, zero-point energy. A member may never have been made. Each ion has the lowest form that any start reached. Other isomers weren't searched for, and may lie lower. Thresholds of attachment aren't checked against measurements."], "members": [{"member": "e⁻ + SiCl(NMe2) → SiCl⁻ + NMe2", "ωB97M-V": 2.97, "PBE0-D3(BJ)": 2.6, "r²SCAN-D4": 2.44, "B2GP-PLYP-D3(BJ)": 2.89, "CCSD(T)": 2.87}, {"member": "e⁻ + SiCl(NMe2)2 → SiCl(NMe2)⁻ + NMe2", "ωB97M-V": 1.66, "PBE0-D3(BJ)": 1.65, "r²SCAN-D4": 1.6, "B2GP-PLYP-D3(BJ)": 1.78, "CCSD(T)": 1.75}, {"member": "e⁻ + SiCl(NMe2)3 → SiCl(NMe2)2⁻ + NMe2", "ωB97M-V": 2.55, "PBE0-D3(BJ)": 2.49, "r²SCAN-D4": 2.36, "B2GP-PLYP-D3(BJ)": 2.65}], "agreement": {"margin": 0.05, "all methods": {"on_each_member's_sign": {"agree": 3, "disagree": 0}, "on_each_pair's_order": {"agree": 3, "disagree": 0}}, "PBE0-D3(BJ) against ωB97M-V": {"on_each_member's_sign": {"agree": 3, "disagree": 0}, "on_each_pair's_order": {"agree": 3, "disagree": 0}, "mean_difference": -0.147, "mean_absolute_difference_as_percent_of_the_mean_size": 6.1, "mean_absolute_difference_in_changes_between_members_as_percent_of_their_mean_size": 27.5}, "r²SCAN-D4 against ωB97M-V": {"on_each_member's_sign": {"agree": 3, "disagree": 0}, "on_each_pair's_order": {"agree": 3, "disagree": 0}, "mean_difference": -0.26, "mean_absolute_difference_as_percent_of_the_mean_size": 10.9, "mean_absolute_difference_in_changes_between_members_as_percent_of_their_mean_size": 35.9}, "B2GP-PLYP-D3(BJ) against ωB97M-V": {"on_each_member's_sign": {"agree": 3, "disagree": 0}, "on_each_pair's_order": {"agree": 3, "disagree": 0}, "mean_difference": 0.0467, "mean_absolute_difference_as_percent_of_the_mean_size": 4.2, "mean_absolute_difference_in_changes_between_members_as_percent_of_their_mean_size": 15.3}, "CCSD(T) against ωB97M-V": {"on_each_member's_sign": {"agree": 2, "disagree": 0}, "on_each_pair's_order": {"agree": 1, "disagree": 0}, "mean_difference": -0.005, "mean_absolute_difference_as_percent_of_the_mean_size": 4.1, "mean_absolute_difference_in_changes_between_members_as_percent_of_their_mean_size": 14.5}}}]}